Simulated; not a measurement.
{"formula": "Ba2EuPuO6", "space_group": "P2_1/c", "property": "refractive index and optical absorption", "method": {"name": "r²SCAN by independent particles, moved to HSE06's gap, without excitons, local fields, phonons or spin–orbit coupling", "program": "dft", "known_error": "We have no test on magnets, and in our tests on 54 other crystals with direct gaps over 1.2 eV, it missed the refractive index measured below the gap by 3% on average."}, "notes": ["Spin–orbit coupling, which is left out, splits a partly filled f shell, and may change the gap and this spectrum markedly.", "The onsets share the error of HSE06's gap. We have no test on such magnets, and in our tests on four magnetic dioxides of actinides HSE06 missed the measured gap by 0.3 eV on average.", "The remaining notes are on the crystal's structure and ground state.", "r²SCAN puts Eu's filled 4f levels too high, which narrows the gap of a compound of divalent Eu or closes it, and its volume can be 5% too small. It also binds trivalent Eu too weakly, by about 0.6 eV for each Eu atom beyond its usual error, in our test against measurement.", "A partly filled 5f shell has several states in r²SCAN, and a calculation can end in one that is up to 0.1 eV per atom above the lowest, with another gap and another ranking of the magnetic orders.", "r²SCAN puts the filled 5f levels of plutonium too high and the empty ones too low, so the real gap may be much wider than r²SCAN's, as it was by 1.5 to 2 eV in our tests of three dioxides.", "r²SCAN can choose the wrong magnetic order, or give one to a crystal that really has none."], "caution": "The crystal's structure or ground state is in some doubt; see the notes after the results.", "values": {"refractive_index_at_long_wavelengths": 2.04, "electronic_permittivity": 4.15, "refractive_index_at_589_nm": 2.11, "refractive_index_at_589_nm_by_polarisation": {"perpendicular to the ab plane": 2.06, "along b": 2.12, "along a": 2.15}, "birefringence_at_long_wavelengths": 0.053, "birefringence_at_589_nm": 0.084, "abbe_number": 13, "onset_of_direct_absorption_at_1_per_μm_eV": 3.12, "onset_above_band_gap_eV": 0.0, "onset_of_direct_absorption_at_10_per_μm_eV": 3.13, "direct_absorption_at_589_nm_per_μm": 0, "efficiency_of_an_ideal_solar_cell_0.5_μm_thick_by_direct_absorption_percent": 2.7}, "structure": {"cell": {"a": 6.211, "b": 6.16, "c": 10.676, "beta": 125.38}, "sites": [["Ba", "4e", 0.2567, 0.016, 0.7502], ["Eu", "2a", 0, 0, 0], ["Pu", "2d", 0.5, 0, 0.5], ["O", "4e", 0.1867, 0.0142, 0.2608], ["O", "4e", 0.2805, 0.7227, 0.0387], ["O", "4e", 0.3219, 0.2388, 0.0425]], "relaxed_in": "r²SCAN", "starting_structure": "a guess, made by putting other elements into another crystal's structure, and relaxing or resizing it with learned potentials"}, "ground_state": {"method": "r²SCAN", "program": "dft", "energy_above_hull_meV_per_atom": 0, "magnetic_order": "antiferromagnetic"}, "notes_on_the_results": {"notes": ["Every transition is moved up by 2.64 eV, which makes the least direct gap 3.12 eV, as in HSE06. That is also its band gap.", "The transition across r²SCAN's least direct gap is forbidden or nearly so: its Kane energy 2|p|²/m is under 0.01 eV. No transition at that point up to 3.0 eV higher has a mean Kane energy of 1 eV. But absorption is strong just above that gap, so the transition across the least direct gap doesn't describe the edge.", "Up to 10 eV, the mean ε₂, smoothed by 0.1 eV, has peaks of 3.3 at 3.2 eV, 1.5 at 5.2 eV, 2.2 at 6.2 eV and 4.1 at 7.8 eV.", "Sunlight (AM1.5G) offers 1.3 mA/cm² above the band gap of 3.12 eV, of which a film 500 nm thick on a mirror, with no reflection at its front, absorbs 1.1. With only the radiative loss of a perfect absorber with that gap, a film's efficiency would be 2.7%. That is as uncertain as the absorption near the edge.", "The shift exceeds the gap that it corrects, so the strength of the absorption near the edge is uncertain. Where that absorption is strong, the index is uncertain too, even at long wavelengths. In a magnet one shift for all transitions is crude, and those within an ion's own shell, which colour many such crystals, are missing. Its magnetic order, with its orbitals, has less symmetry than the given structure, and so adds to any difference between polarisations. Domains, or warmth, would average that part out. With Pu, spin–orbit coupling could lower the edge by anything from almost nothing to about 1.2 eV, and no value from this spectrum is corrected for that. If p, d or f levels of Pu form a band edge, spin–orbit coupling mixes them, which can brighten a weak or forbidden transition, though not one that parity forbids. r²SCAN misplaces the f levels of Eu and Pu, so the transitions from or to them are unreliable.", "The remaining notes are on the crystal's structure and ground state.", "Learned potentials relaxed some other structures of this formula and put them higher, and DFT didn't calculate them, so one may still be lower.", "The ground state's moments on plutonium are the spins alone, without the orbital moments that spin–orbit coupling brings. The real moments on plutonium, and their order, may be quite different, or they may vanish.", "Its Eu has a moment of about 6 μB, which marks it as trivalent, or nearly so. The real trivalent ion has no moment in its ground state, since its orbital moment, which is left out here, cancels its spin. r²SCAN also puts its one empty majority-spin 4f level at or just above the Fermi level, which closes any real gap or makes it far too narrow.", "The ground state's band edges weren't searched for again with spin–orbit coupling, so its gap with that may be too wide."]}, "run_times": {"this_property": ["HSE06 single point with band energies, 2 runs (40 atoms, 12 k-points, bands at 3 k-points, spin-polarised): 73 to 78 min each on 32 vCPUs (Intel Xeon).", "PBEsol+U single point, 2 runs (40 atoms, 9 k-points, spin-polarised): 4.2 to 7.3 min each on 4 vCPUs (Intel Xeon).", "PBEsol+U search for the lowest filling of the orbitals (40 atoms, 9 k-points, spin-polarised, light settings): 4.5 min on 16 vCPUs (AMD EPYC).", "HSE06 single point with band energies, with its SCF unconverged (40 atoms, 12 k-points, bands at 3 k-points, spin-polarised): 6.1 min on 32 vCPUs (Intel Xeon).", "r²SCAN single point with independent-particle optics, with its SCF unconverged, 4 runs (40 atoms, 60 k-points, spin-polarised): from 6.9 min to 27 min (both of those: 271 empty bands) on 16 vCPUs, summing to 70 min.", "r²SCAN single point with independent-particle optics (40 atoms, 60 k-points, 271 empty bands, k·p interpolation between the k-points, spin-polarised): 85 min on 32 vCPUs (AMD EPYC).", "r²SCAN single point with independent-particle optics (40 atoms, 60 k-points, 1 k-point for the optics, 183 empty bands, spin-polarised): 50 min on 16 vCPUs (Intel Xeon).", "Together these used 164 vCPU-hours."]}}